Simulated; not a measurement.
{"formula": "Sc2W3O12", "space_group": "Pbcn", "property": "point defect", "of": {"defect": "Nd on Sc's site"}, "method": {"name": "r²SCAN supercell at one k-point, searched from several starting structures in PBEsol, relaxed in VASP, given its energies by single points in our DFT code, corrected for its size, and set against HSE06's band edges, with the 4f electrons of Nd held in the core, as many as Nd³⁺ has", "program": "VASP 6.6.1 for the supercells' structures, with our DFT code for their energies, our DFT code for the band edges and the permittivity, and pydefect 0.10.1 for the correction", "known_error": "This sort of defect wasn't checked systematically, but donors' levels deeper than 0.1 eV were 0.4 eV from measured ones on average, and anion vacancies' 0.6 eV; any level at which the 4f shell of Nd gains or loses an electron is missing, and so is any charge that needs one; formation energies were 0.5 eV off for Schottky and Frenkel pairs, nearly all in halides, and a like calculation of neutral oxygen vacancies was 0.8 eV off. All those tests but the oxygen vacancies' had VASP's energies for the supercells, and not our DFT code's. The cells weren't relaxed again in our DFT code, which would usually change the energies only slightly."}, "notes": ["Charges from +2 to −2 were calculated, in a supercell of 68 atoms whose images lie 9.6 Å apart. There, at one mean-value k-point, away from Γ, VASP relaxed 17 defect structures with PBEsol, and then, with r²SCAN, the best at each charge that the defect held. A relaxation stops, often at its first step in the second functional, once it is predicted to gain under 4 meV more in the first or 8 meV in the second, and that gain is counted. One that runs out of steps may have up to 50 meV left. The size correction (after Kumagai and Oba) uses a static permittivity of 7.2 to 7.7 by axis.", "The 4f electrons of Nd are held in the core, so any band edge, level or trapping that they would bring is left out.", "O₂ is taken as no richer than at 1000 K and 1 bar, and all else is at 0 K.", "An electron that might trap itself beside it wasn't sought. Only the nearest neighbours are listed, so longer bonds may be left out. In such a compound of W, HSE06's gap may be too wide as well as too narrow, and the levels' depths err with it. The edges' error also passes into the formation energies of charged states, and of those with a shallow or localised carrier.", "The remaining notes are on the crystal's structure and ground state.", "In a wide-gap oxide of Ti, V, Nb, Ta, Mo or W, the gap in r²SCAN is typically 0 to 15% below the measured edge of absorption, by our tests."], "caution": "Some of these results are doubtful; see the notes after them.", "structure": {"cell": {"a": 13.365, "b": 9.621, "c": 9.718}, "sites": [["Sc", "8d", 0.119, 0.2493, 0.0342], ["W", "4c", 0, 0.9755, 0.25], ["W", "8d", 0.1444, 0.3959, 0.3809], ["O", "8d", 0.0275, 0.3216, 0.4247], ["O", "8d", 0.0604, 0.1301, 0.8742], ["O", "8d", 0.0904, 0.0828, 0.1689], ["O", "8d", 0.1397, 0.4219, 0.9081], ["O", "8d", 0.1692, 0.3634, 0.2044], ["O", "8d", 0.2392, 0.3212, 0.4853]], "relaxed_in": "r²SCAN", "starting_structure": "a measured one from the Crystallography Open Database"}, "values": {"host_band_gap_eV": 5.75, "stable_charges": [0], "transition_levels": [], "formation_energy_with_fermi_level_at_valence_band_top_eV": {"0": 0.79}, "formation_energy_with_fermi_level_in_mid_gap_eV": 0.79, "growth_for_these_energies": {"favours_the_defect": "most", "chemical_potentials_from_elements_at_0_K_eV": {"Nd": -8.53, "Sc": -8.13}, "in_equilibrium_with": ["solid Nd₂W₃O₁₂ from the Materials Project"]}}, "ground_state": {"method": "r²SCAN", "program": "our DFT code", "energy_above_hull_meV_per_atom": 0, "magnetic_order": "none"}, "notes_on_the_results": {"notes": ["Aligned by the mean electrostatic potential, HSE06's valence-band top lies 0.69 eV below r²SCAN's, and its conduction-band bottom 0.50 eV above r²SCAN's, whose gap is 4.56 eV with the supercell's settings. These values leave out spin–orbit coupling, which hardly changes the ground state's gap. Unless it is said below, a deep level stays put while those edges move, so its depth changes by that edge's shift.", "The formation energies and levels are from single points in our DFT code with r²SCAN, at the same k-point, on the structures that VASP relaxed: the perfect cell's and the defect's at charges of +2 and 0, and also as the trapped hole distorts it. The elements' energies are our DFT code's too, as the chemical potentials are. The structures, the spins, the orbitals that decide which states count and the relaxation that follows a capture are VASP's. So are r²SCAN's own gap and band edges above, and the energy by which the perfect crystal traps a carrier, which therefore compares only roughly with the energies here. Our DFT code holds the 4f electrons of Nd in the core too, with an f projector that was set by agreement with VASP.", "At a charge of 0, it has 6 O at 2.29 to 2.36 Å, where Sc had 6 O at 2.07 to 2.12 Å. At a charge of +1 the defect has the localised hole. 35% of its orbital is on one O, with 58% in all on three more O nearby. The first O's bond to W, of 1.78 Å, lengthens by 0.04 Å, and its bond to Sc, of 2.15 Å, lengthens by 0.05 Å. At another O, the angle between its two bonds opens from 160° to 171°. Of the atoms that hold it, two O close from 4.43 to 3.86 Å.", "At a charge of +2 it or the atoms near it can rearrange, but the best such structure that was found didn't come out stable: it has 6 O at 2.24 to 2.52 Å, where Sc had 6 O at 2.07 to 2.12 Å, and lies 0.5 Å off the site, and 2 O atoms have moved 1.0 to 1.1 Å off their sites, and two O have formed a bond of 1.51 Å.", "The following capture's numbers are only for information, and aren't settled, since the energy of one of its two charges isn't. At a charge of +1 the defect can capture an electron from the conduction-band bottom, which frees 5.10 eV. The atoms then move, by 6.4 amu^½ Å in mass-weighted distance, and give 0.91 eV to phonons, so the emission peaks at 4.19 eV. Of that relaxation, 0.33 eV is the correction for the cell's size, mostly for the ions' polarisation beyond it. The motion and its forces are only those within the cell. By the forces that set off that motion, the phonons' mean energy is 65 meV, and so the Huang–Rhys factor is 14. That makes the band 0.57 eV wide at half its height in the cold, and 0.62 eV at 300 K. The two states' parabolas cross 4.8 eV up, which is the classical barrier to capture without light. Any error in HSE06's gap passes into these energies.", "A hole traps itself beside it by 0.64 eV, and in the perfect crystal by 0.59 eV, both by VASP, so the defect hardly binds it, and the energy and levels at a charge of +1 aren't counted.", "These numbers aren't settled, and are only for information. A localised carrier's energy is from an orbital of the distorted cell without it, and moves with its band edge from r²SCAN to HSE06. Counted from the valence-band top, the runs put the level (+1/0) at 0.65 eV.", "At one or more charges, the potentials at the distant atoms, on which the correction for the supercell's size is aligned, disagree among themselves. So that correction is unusually uncertain there, and the values that it's likeliest to spoil aren't given."]}, "run_times": {"this_property": ["Our DFT code, r²SCAN single point, 4 runs (68 atoms): from 11 s (8 k-points) to 61 s (1 k-point) on 16 vCPUs, summing to 2.8 min.", "Our DFT code, r²SCAN single point (68 atoms, 1 k-point): 12 s on 4 vCPUs (Intel Xeon).", "Our DFT code, HSE06 single point with band energies (68 atoms, 4 k-points, bands at 3 k-points): 7.9 min on 32 vCPUs (Intel Xeon).", "Our DFT code, r²SCAN single point with band energies (68 atoms, 3×3×3 k-mesh, bands at 4 k-points): 22 s on 16 vCPUs (AMD EPYC).", "Our DFT code, r²SCAN single point with band energies (68 atoms, 3×3×3 k-mesh, bands at 11 k-points): 1.9 min on 4 vCPUs (Intel Xeon).", "Our DFT code, r²SCAN DFPT Γ-point phonons, permittivity and Born charges with their ground state (68 atoms, 8 k-points, further k-points of its own for the field's response): 5.4 min on 16 vCPUs (AMD EPYC).", "pydefect, finite-size charge corrections, 21 runs: 2 to 5 s each on 4 vCPUs, summing to 54 s.", "Its runs, timed or not, include those on the perfect crystal, and any on an element, but not those behind its hull of competing phases."]}}